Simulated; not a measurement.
{"formula": "CsAuC2", "space_group": "P4/mmm", "property": "Bader charges", "method": {"name": "r²SCAN, with Bader's analysis of the density", "program": "our DFT code", "known_error": "In our tests on over 100 crystals, our DFT code's and VASP's mean charges of an element differed by 0.01 e in the median, and by about 0.3 e at most, in perchlorates, where our DFT code's match a calculation with all the electrons."}, "notes": ["A Bader charge is not an oxidation state: in a salt it's usually smaller, and in an alloy it also counts how the atoms share the space.", "Our own script averages the atoms' charges, and gives any maximum of the density on a bond between two like atoms of a non-metal or metalloid to those atoms.", "The values leave out spin–orbit coupling.", "The remaining notes are on the crystal's structure and ground state.", "In an intermetallic compound, boride, carbide or silicide of a transition metal, the gap in r²SCAN can be too wide as well as too narrow.", "With spin–orbit coupling a gap in r²SCAN is usually too narrow, so it needn't be nearer the real one than the gap without."], "structure": {"cell": {"a": 4.787, "c": 5.191}, "sites": [["Cs", "1a", 0, 0, 0], ["Au", "1d", 0.5, 0.5, 0.5], ["C", "2h", 0.5, 0.5, 0.1194]], "relaxed_in": "r²SCAN", "starting_structure": "a calculated one from the Materials Project"}, "values": {"mean_charges_e": {"Cs": 0.85, "Au": 0.12, "C": -0.48}, "mean_basin_volumes_Å3": {"Cs": 41.3, "Au": 41.7, "C": 16.6}}, "ground_state": {"method": "r²SCAN", "program": "our DFT code", "energy_above_hull_meV_per_atom": 314, "magnetic_order": "none"}, "notes_on_the_results": {"notes": ["The basins leave out 2% of the cell, where the density is under 0.001 electrons per bohr³."]}, "run_times": {"this_property": ["Our DFT code, r²SCAN single point with Bader charges (4 atoms, 320 k-points): 6 s on 4 vCPUs (AMD EPYC)."]}}